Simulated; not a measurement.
{"step": "Co(Me-amd)2* → Co(CH3NC(CH3)NCH2)(Me-amd)* + H*", "covered_by": "Cl*, 10 in the cell, or 6.4 a nm²", "abbreviations": {"Me-amd": "N,N'-dimethylacetamidinate, C4H9N2"}, "face": "CoSi(100)", "about": "Part of a network of reactions for the thermal atomic layer deposition of CoSi on itself. The slab was cut from the crystal at rev-vdW-DF2's lattice (a = 4.419 Å), and is 7.5 Å thick, with its lowest 50% of atoms held and Co and Si outermost. In rev-vdW-DF2 it had the lowest surface energy, by only 1 to 3%, of 29 endings of 6 low-index faces that aren't polar, each in its smallest cell, at chemical potentials midway between those of the film's equilibria with its two neighbouring solids. In rev-vdW-DF2's tests of this slab with Cl, CO and an adatom, a finer k-mesh than the energies' moved an energy of adsorption by up to 0.008 eV (0.5%), a wider cell (where the site was the same) by 0.005 eV (0.3%), and more held layers by 0.01 eV (0.7%), where the percentages are of those energies' mean size. The clean slab has no moment in rev-vdW-DF2, but r²SCAN+rVV10 has a magnetic state that is 20 meV an atom lower, which isn't used.", "method": "Plane-wave PAW DFT in our DFT code. rev-vdW-DF2 made the structures and vibrations, from starts that learned potentials proposed, and r²SCAN+rVV10, optB88-vdW and RPBE are single points on those structures. optB88-vdW is close kin to rev-vdW-DF2, so their agreement shows little. RPBE has no dispersion, so it binds large fragments too weakly, to the slab and to each other. A star marks what is adsorbed. Energies are electronic, with no zero-point energy unless they say so. PET-MAD ran with D3 dispersion. The slab is Co64Si64, with its lowest 64 atoms held, in a cell of 1.56 nm² by 27.5 Å, with a dipole correction. Its k-mesh is 2×2 shifted for structures and 2×2 shifted for energies, which are extrapolated from a Gaussian smearing of 0.2 eV. Each energy had a search for lower electronic states. rev-vdW-DF2's also tested for a magnet, and the other methods have spin only where it found one. In a bond or a structure the slab's atoms are marked (s) and the layer's (l), and z is from the slab's highest atom under the layer alone. Atoms count as bonded within 1.22 times the sum of their covalent radii plus 0.1 Å, and hollows of different stacking aren't told apart. Wavenumbers are with the slab held still, so by the reduced mass the stretch of a bond to one of its atoms is too low, by up to about half where that atom is much the lighter. The layer is held still too, so the stretch of a heavy atom's bond to one of its light atoms can be several times too low. The layer's copies are spectators, and whatever the equation names is added to them. Every structure has that same count, which stay whole on the slab but are arranged anew, and its energy is taken against the layer alone, as its own search arranged it, which needn't be the lowest way. What is added can squeeze the spectators into the rest of a small cell, which can cost more than on a wide face at this coverage. Only a metal atom that is added, bare or in a complex, may bond to spectators, and not if one of its ligands is their like. Any other bond to one counts as another species, and so as another step. Whether such a layer would form, or last at a process's temperature, isn't tested here. Each reactant and product is at its lowest found, in a cell of its own with the whole layer. But Co(Me-amd)2* was sought by landing the free molecule, so a lower form may lie behind a barrier. A path may pass through such a form, and the values still count from the given one.", "the_layer_alone_in_rev-vdW-DF2": {"copies_by_their_bonds": {"Cl to 1 Co and 1 Si": 6, "Cl to 1 Co": 2, "Cl to 1 Si": 2}}, "search": "The learned potential PET-MAD began 18 scans and 40 guesses with the bonds half made, tried tops in 64 further arrangements of the spectators, and refined the lowest. A further search put DFT's top on the clean face among the spectators. Another search began from a low pose of Co(Me-amd)2* that DFT had relaxed, and DFT also tried pulling that apart. DFT tried only the lowest few paths, and a lower one may exist. Moves between sites, of the spectators too, are taken to be faster than the step.", "known_errors": ["Against 15 barriers of small molecules on Ru, Rh, Ir and NiAl, derived from measurements (three are those of functionals that match molecular beams, one of them RPBE), the mean absolute error was 0.41 eV (46% of the mean size) in rev-vdW-DF2, 0.50 (55%) in r²SCAN+rVV10, 0.35 (39%) in optB88-vdW and 0.16 (18%) in RPBE. On average rev-vdW-DF2 put the 7 from the gas 0.56 eV (77%) too low, the 5 splittings on the surface 0.29 eV (31%) too low and the 3 recombinations 0.28 eV (22%) too high. In rev-vdW-DF2, 29 differences between them of over 0.2 eV (0.87 on average) were 58% off, and 86% had the right sign. So rev-vdW-DF2 missed our pass mark (0.2 eV and 25%, with differences under 50% off and 85% right in sign). RPBE met it. Trends between faces are barely tested. No measured case had a halogen, a precursor or a large ligand, or was on Mo or a silicide.", "In all 26 whole reactions that were checked against tabulated enthalpies (of metal halides, carbonyls and RuO₄), all four methods put the way from the gaseous precursor to the film too far uphill, by a mean 1.6 to 1.9 eV a molecule (47% to 57% of the mean size). Their spread doesn't show this error, and how it's shared among the steps is unknown.", "That check is of clean faces. Among spectators only two values were checked, water's binding among O on Ru and CO's barrier to burning among O on Rh (with 0.44 of a layer, against the measured 0.5), and the mean absolute error was 0.18 eV (20% of the mean size) in rev-vdW-DF2, 0.33 (37%) in r²SCAN+rVV10, 0.18 (21%) in optB88-vdW and 0.27 (30%) in RPBE. These are too few for a pass.", "A lower arrangement may exist. A fragment that is no step's reactant has seldom had such a start.", "Of 161 random states and tops on covered faces, a search twice as long from another seed found one lower by over 0.1 eV for 29 (18%), by 1.12 eV at most, and only a higher one for 25. It found one for 1 of the 2 that had none.", "In 14 random cases with no spin in the narrower cells, VASP's r²SCAN+rVV10 gave the saddles' heights over their two ends within 0.008 eV of this program's on average (1.0% of their mean size), and 0.04 eV at worst."], "outcome": "The top is a saddle that was converged on DFT's forces, with a negative curvature along its mode. DFT relaxations from its two sides gave the structures before and after it. Those could stop at 0.05 eV/Å, so either may be a shelf and no true minimum.", "top_above_the_reactants_eV": {"covered": {"rev-vdW-DF2": 0.93, "r²SCAN+rVV10": 1.03, "optB88-vdW": 0.98, "RPBE": 1.08, "range": "0.15 eV, 15% of their mean size (0.10 eV without RPBE)"}, "clean": {"rev-vdW-DF2": 0.71, "r²SCAN+rVV10": 0.68, "optB88-vdW": 0.87, "RPBE": 1.04}}, "top_above_the_free_molecule_eV": {"covered": {"rev-vdW-DF2": -1.91, "r²SCAN+rVV10": -1.92, "optB88-vdW": -1.91, "RPBE": 2.43, "range": "4.35 eV, 213% of their mean size (0.01 eV without RPBE)", "signs": "differ, but only by RPBE's"}, "clean": {"rev-vdW-DF2": -4.14, "r²SCAN+rVV10": -4.3, "optB88-vdW": -4.03, "RPBE": -1.39}}, "rise_of_the_top_from_the_clean_face_eV": {"rev-vdW-DF2": 2.23, "r²SCAN+rVV10": 2.39, "optB88-vdW": 2.12, "RPBE": 3.82, "range": "1.70 eV, 64% of their mean size (0.27 eV without RPBE)", "signs": "agree"}, "entrance": "PET-MAD pressed the molecule through the layer onto the slab and lifted it off in several ways, and DFT relaxed only the highest point of the lowest one or two, with the height of its centre held and springs that keep its bonds from stretching far, which can raise it. A point whose layer then moved by over 0.8 Å is passed over, so the easiest way in may be lower. It lay 3.8 Å from the slab, and at -1.35 eV against the free molecule in rev-vdW-DF2. So no clear barrier over the gas was seen, but the potential may hide one further in.", "rates": {"about": "By transition-state theory, at kT/h over the highest in free energy of the top and the two sides, with no tunnelling, diffusion or count of equivalent paths. Where two fragments meet, a constant is per site, and is to be multiplied by both coverages. The adsorbate's atoms vibrate harmonically on a rigid slab, with imaginary modes and those under 50 cm⁻¹ raised to that, which understates the entropy of what is loosely bound. They leave out the layer's own vibrations and the entropy of its arrangements. The products apart have no energy here, so no rise to them is counted.", "°C": [200, 300, 400], "forward": {"rev-vdW-DF2_zero_point_change_to_the_top_eV": -0.15, "rev-vdW-DF2_prefactor_over_the_top_at_300_°C_per_s": "7.0e+12", "log10_rate_constant_per_s": {"rev-vdW-DF2": [4.5, 6.0, 7.1], "r²SCAN+rVV10": [3.5, 5.2, 6.4], "optB88-vdW": [3.9, 5.5, 6.7], "RPBE": [2.9, 4.7, 6.0], "range": [1.6, 1.3, 1.1], "range_without_RPBE": [1.0, 0.8, 0.7]}}, "from_the_gas": {"about": "Of an ideal gas that is trapped at every collision, and then either leaves or takes this step, on 15 sites a nm². It assumes a free way to where the path begins, which may be a ready hole in the layer, so the real chance may be orders of magnitude lower.", "collisions_per_site_and_s_at_10_Pa": [5300.0, 4800.0, 4500.0], "log10_chance_per_collision_if_the_way_in_is_free": {"rev-vdW-DF2": [0.0, 0.0, 0.0], "r²SCAN+rVV10": [0.0, 0.0, 0.0], "optB88-vdW": [0.0, 0.0, 0.0], "RPBE": [-38.9, -34.3, -31.1], "range": [38.9, 34.3, 31.1], "range_without_RPBE": [0.0, 0.0, 0.0]}}}, "in_rev-vdW-DF2": {"apart": {"Co(Me-amd)2*": "Co to 3 Co and 2 Si; N to 1 Co (×2); N to 1 Si"}, "along_the_path": {"before": {"eV_against_the_top_on_the_structures_mesh": -0.6, "parting_C28–H30_Å": 1.1, "bonded": "Co to 2 Co and 3 Si; N to 1 Si (×2); N to 1 Co"}, "top": {"eV_against_the_top_on_the_structures_mesh": 0.0, "parting_C28–H30_Å": 1.51, "bonded": "Co to 3 Co and 2 Si; N to 1 Si (×2); N to 1 Co"}, "after": {"eV_against_the_top_on_the_structures_mesh": -0.21, "parting_C28–H30_Å": 2.15, "bonded": "Co to 3 Co and 2 Si; N to 1 Si (×2); N to 1 Co; H to 1 Co"}}, "at_the_top": {"bonds_to_the_slab_Å": {"Co1–Si(s)": [2.3, 2.76], "Co1–Co(s)": [2.34, 2.58, 2.74], "N12–Si(s)": [1.84], "N21–Co(s)": [1.93], "N27–Si(s)": [1.86]}, "own_bonds_Å": {"Co1–N6": 1.93, "C2–N6": 1.46, "N6–C7": 1.32, "C7–C8": 1.5, "C7–N12": 1.36, "N12–C13": 1.46, "C17–N21": 1.47, "N21–C22": 1.32, "C22–C23": 1.5, "Co1–N27": 2.14, "C22–N27": 1.39, "Co1–C28": 2.01, "N27–C28": 1.43, "Co1–H30": 1.52}, "bader_charge_e": -0.8, "bader_charges_e": {"Co1": 0.35, "C2": 0.33, "N6": -1.11, "C7": 1.03, "C8": 0.01, "N12": -1.39, "C13": 0.33, "C17": 0.3, "N21": -1.08, "C22": 0.96, "C23": 0.03, "N27": -1.38, "C28": 0.23}, "work_function_eV": {"the_layer_alone": 6.02, "with_it": 4.54}, "wavenumbers_cm-1": "783i 87 99 115 123 133 138 153 164 171 185 205 211 223 237 245 254 258 277 289 299 312 344 358 384 391 396 417 456 519 544 560 563 594 640 642 812 825 904 971 975 999 1006 1023 1036 1071 1080 1090 1109 1111 1138 1143 1150 1171 1177 1307 1340 1356 1366 1385 1388 1409 1412 1413 1415 1421 1428 1432 1437 1439 1446 1452 1461 1498 1552 1873 2920 2925 2926 2953 2956 2988 2989 2993 3003 3006 3009 3016 3036 3066 3075 3076 3078", "to_the_nearest_spectators_Å": ["H31–Cl(l) 2.40", "H14–Cl(l) 2.69", "H16–Cl(l) 2.69"], "structure_Å": "Co1 0.00 0.00 1.08; C2 1.17 -1.14 3.55; H3 1.30 -2.14 3.99; H4 1.15 -0.40 4.36; H5 2.06 -0.96 2.93; N6 -0.02 -1.06 2.70; C7 -1.11 -1.73 3.01; C8 -1.32 -2.40 4.33; H9 -0.47 -2.28 5.00; H10 -1.51 -3.48 4.17; H11 -2.21 -1.99 4.83; N12 -2.09 -1.82 2.07; C13 -3.42 -2.17 2.53; H14 -3.47 -3.19 2.94; H15 -3.79 -1.44 3.27; H16 -4.10 -2.13 1.67; C17 4.93 1.16 2.48; H18 5.15 2.19 2.78; H19 4.89 0.51 3.37; H20 5.76 0.81 1.85; N21 3.68 1.10 1.71; C22 2.59 1.44 2.36; C23 2.63 1.89 3.79; H24 3.31 2.76 3.87; H25 1.64 2.21 4.15; H26 3.02 1.11 4.45; N27 1.41 1.52 1.63; C28 0.10 1.66 2.20; H29 0.03 1.41 3.26; H30 -1.06 1.02 1.49; H31 -0.35 2.63 1.98; Co(s) 0.09 0.34 -1.23; Si(s) 1.61 1.85 -0.19; Si(s) -1.63 -1.44 0.33; Co(s) -2.32 0.76 -0.15; Co(s) 0.62 -2.12 -0.23; Co(s) 3.82 0.86 -0.20; Cl(l) 0.64 4.81 1.80; Cl(l) -5.25 -4.90 1.87; Cl(l) -6.79 -1.92 1.70"}}, "notes": ["Each method takes the free molecule at its own lowest spin, with 1 unpaired electron in rev-vdW-DF2, but 3 in r²SCAN+rVV10. On the surface they all began from rev-vdW-DF2's spin, so one that favours another may bind it too weakly, by up to several tenths of an eV.", "In RPBE the reactant lies above the free molecule at this structure, so barriers and rates from that state mean little there."], "doubts": ["Some of these results are doubtful; see the notes after them."], "notes_on_the_results": {"doubts": ["Co(Me-amd)2* has a moment, but r²SCAN+rVV10 would make the whole slab a magnet. So that method ran without spin, and its energy includes rev-vdW-DF2's change with spin, of -0.05 eV.", "Co(Me-amd)2* on the clean face has a moment, but r²SCAN+rVV10 would make the whole slab a magnet. So that method ran without spin, and its energy includes rev-vdW-DF2's change with spin, of -0.06 eV.", "The top, with the layer, moves an atom of the slab by about 0.77 Å, so it doesn't simply lie on the face as that was cut.", "The clean face's top has a moment, but r²SCAN+rVV10 would make the whole slab a magnet. So that method ran without spin, and its energy includes rev-vdW-DF2's change with spin, of -0.00 eV."]}, "run_times": ["a search for a fragment's layers with the learned potential PET-MAD (152 atoms): 6,152 s on 16 vCPUs (AMD EPYC).", "anneals by molecular dynamics, and relaxations with a learned potential, and not DFT (138 atoms): 116 s on one shared H100.", "relaxations with a learned potential, and not DFT (138 atoms): 2 s on one shared H100.", "rev-vdW-DF2 relaxation of a slab in our DFT code, 5 runs (138 atoms): 131 to 224 s each on 16 vCPUs (AMD EPYC, Intel Xeon).", "rev-vdW-DF2 single point on a slab in our DFT code, with a search for lower electronic states, 4 runs (138 to 169 atoms): 87 to 1,626 s each on 16 vCPUs (AMD EPYC).", "a search for a fragment's poses with the learned potential PET-MAD (159 atoms): 3,220 s on 16 vCPUs (AMD EPYC).", "a search for a step's saddles with the learned potential PET-MAD, 4 runs (159 to 169 atoms): 819 to 3,977 s each on 16 vCPUs (AMD EPYC, Intel Xeon).", "a search for a fragment's poses among spectators with the learned potential PET-MAD (169 atoms): 3,246 s on 16 vCPUs (AMD EPYC).", "rev-vdW-DF2 search for a saddle and its ends in our DFT code, with the learned potential PET-MAD choosing the steps, 3 runs (169 atoms): 1,860 to 10,301 s each on 16 vCPUs (AMD EPYC).", "r²SCAN+rVV10 single point on a slab in our DFT code, with a search for lower electronic states, 2 runs (138 to 169 atoms): 288 to 441 s each on 16 vCPUs (AMD EPYC).", "optB88-vdW single point on a slab in our DFT code, with a search for lower electronic states, 2 runs (138 to 169 atoms): 100 to 179 s each on 16 vCPUs (AMD EPYC).", "RPBE single point on a slab in our DFT code, with a search for lower electronic states, 2 runs (138 to 169 atoms): 64 to 71 s each on 16 vCPUs (AMD EPYC).", "rev-vdW-DF2 force constants of an adsorbate by finite differences in our DFT code, 6 runs (169 atoms): 903 to 2,285 s each on 16 vCPUs (AMD EPYC, Intel Xeon)."]}